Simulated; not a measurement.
{"formula": "SrPt3Ge2", "space_group": "P6_3/mmc", "property": "optical response and colour of a metal", "method": {"name": "r²SCAN", "program": "dft", "known_error": "In our tests on 21 metals, its reflectance near 633 nm missed the measured one by 4 percentage points in the median, but by 19 to 28 in copper, TiN and AuAl₂, and in an earlier test by 38 in VN."}, "notes": ["The spectrum is that of independent particles, without local fields or spin–orbit coupling. The free electrons' damping isn't calculated, but taken as 0.1 eV. The transitions between bands are smeared by 0.1 eV, and their lifetimes, which would smooth peaks and dips, are left out.", "The lowest plasmon is taken as the first energy at which ε₁ rises through zero with an ε₂ under 2, or under 5 if that zero is sharp. The strongest peak of energy loss can lie far higher. Over 8 eV ε₁ often grazes zero, so the plasmon can be many eV wide, and another zero could have counted. Its energy hasn't been tested against measurement."], "structure": {"cell": {"a": 4.308, "c": 14.443}, "sites": [["Sr", "2b", 0, 0, 0.25], ["Pt", "2a", 0, 0, 0], ["Pt", "4f", "1/3", "2/3", 0.0891], ["Ge", "4f", "1/3", "2/3", 0.5963]], "relaxed_in": "r²SCAN", "starting_structure": "a calculated one from the Alexandria database"}, "values": {"unscreened_plasma_energy_of_free_electrons_eV": 5.86, "least_unscreened_plasma_energy_over_polarisations_eV": 1.76, "polarisation_of_plasmon_and_onset": "across c", "lowest_plasmon_eV": 13.43, "interband_onset_eV": null, "reflectance_percent": {"450 nm": 41, "550 nm": 55, "633 nm": 54, "650 nm": 56}, "permittivity_at_633_nm": {"ε1": -0.85, "ε2": 9.4}, "interband_ε2": {"0.5 eV": 45, "0.75 eV": 19, "1 eV": 13, "1.25 eV": 12, "1.5 eV": 7.9, "2 eV": 9.4, "3 eV": 9.8, "5 eV": 6.8}, "plasmonic_quality_−ε1/ε2_at_633_nm": 0.09, "colour_CIELAB": {"L*": 79, "a*": -2, "b*": 11, "C*": 12}, "sunlight_absorbed_by_an_opaque_piece_percent": 39, "daylight_through_a_10_nm_film_percent": 35, "width_of_hyperbolic_range_eV": 1.35, "absorption_of_a_small_sphere_in_water_um2_per_um3": {"400 to 700 nm": 22, "700 to 1350 nm": 3.3}, "mean_interband_ε2_from_800_to_2500_nm": 16}, "ground_state": {"method": "r²SCAN", "program": "dft", "energy_above_hull_meV_per_atom": 50, "magnetic_order": "none"}, "notes_on_the_results": {"notes": ["A reflectance is a flat surface's at normal incidence, and the colour is that of its mirror reflection in daylight. They and ε are means over polarisations. The film is free-standing, and the sunlight is AM1.5G. The sphere is far smaller than the wavelength, and a value for a range is a mean over photon energy.", "The crystal is so anisotropic that the film is calculated from the whole tensor of ε, and not from its mean. The film's value is the daylight that passes through flat grains which are much wider than the wavelength, averaged over all their orientations, for unpolarised light that falls face on. A single crystal 10 nm thick would pass 32 to 41%, depending on its orientation. A film whose grains are far smaller than its thickness would pass 36%, by Bruggeman's effective medium. We haven't tested either model of the grains against a measured film, and grains of a size between them can give a value outside both.", "The free electrons' plasma energy is 5.86 eV (7.1 across c and 1.8 along c). The plasmon is given for light polarised across c, where the crystal conducts best. That polarisation's ε₁ first rises through zero at 3.79 eV, but with an ε₂ of 6.7 that is too damped to count as a plasmon. The lowest zero that is sharp, or has little loss, is the plasmon at 13.43 eV.", "Up to 8 eV, the mean ε₂ of the transitions between bands has local peaks of 10 at 3.3 eV and 6.7 at 7.4 eV. For light polarised across c, the ε₂ of the transitions between bands is already over 1 at 0.3 eV, the lowest energy that is looked at, so no onset is given. A clear window, in which it stays under 1 just above the plasmon, is looked for only where the plasmon lies under 5 eV.", "At 633 nm, by axis, ε is −8.0 + 10i across c and 13 + 7.7i along c. Depending on the polarisation, it reflects 63% across c and 37% along c, a contrast of 26 points.", "The absorption of a small sphere of it in water has no strong, clear peak between 0.5 and 5 eV, but rises to 62 μm² per μm³ by 5 eV. The sphere's plasmon needs ε₁ near −3.5 and a small ε₂.", "From 0.54 eV to 1.89 eV the crystal is hyperbolic: ε₁ is negative for one polarisation and positive for another, and in both larger in size than ε₂. The loss matters least at 1.53 eV, where ε is −21 + 10i across c and 12 + 5.7i along c. Its lower end is set by the positive ε₁, and just beyond it ε is 6.4 + 6.9i along c. Its upper end is set by the negative ε₁, and just beyond it ε is −8.8 + 9.1i across c."]}, "run_times": {"this_property": ["r²SCAN single point with independent-particle optics (12 atoms, 300 k-points, 202 bands, k·p interpolation between the k-points): 2.8 min on 4 vCPUs (Intel Xeon)."]}}